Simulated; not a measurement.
{"formula": "Y2HfN3", "space_group": "Immm", "property": "phonon-limited electrical resistivity", "method": {"name": "Harmonic phonons and their coupling to the electrons by linear response in PBEsol, with spin–orbit coupling, and then the Boltzmann equation, whose result our own script scales to the converged plasma energy", "program": "dft", "known_error": "In our tests on 16 heavy metals it gave 0.6 to 1.3 times the measured resistivities, and typically 0.85 times."}, "notes": ["The mesh of phonons stands for a supercell 12 Å wide. The electrons' smearing of 0.4 eV, with which the phonons were calculated, can hide a weak charge-density wave. For the sums over the Fermi surface, the phonons and their coupling were interpolated onto a much denser mesh.", "The resistivity that is given without an axis is the inverse of the conductivity's mean over directions, the mean free path is a mean too, and the plasma energy a root mean square.", "In our tests on 19 superconductors, which were without spin–orbit coupling, λ in PBEsol missed the value inferred from experiment by a factor of 1.4 on average.", "It's in PBEsol since we don't run r²SCAN's linear response with spin–orbit coupling."], "caution": "Some of these results are doubtful; see the notes after them.", "values": {"resistivity_300K_microohm_cm": 15, "resistivity_by_axis_300K_microohm_cm": {"a": 15, "b": 14, "c": 15}, "resistivity_rise_300K_percent_per_K": 0.47, "resistivity_77K_microohm_cm": 1.0, "resistivity_of_8nm_wire_along_best_of_three_axes_300K_microohm_cm": 27, "current_weighted_mean_free_path_300K_nm": 11, "drude_lifetime_300K_fs": 12, "electronic_thermal_conductivity_by_wiedemann_franz_300K_W_per_m_K": 50, "plasma_energy_eV": 5.3, "plasma_energy_by_axis_eV": {"a": 5.2, "b": 5.5, "c": 5.2}, "root_mean_square_fermi_speed_1e6_m_per_s": 0.89, "states_of_both_spins_at_fermi_level_per_eV_per_atom": 0.18, "electron_phonon_coupling_lambda": 0.37, "transport_electron_phonon_coupling": 0.43, "phonon_energy_below_which_half_of_the_transport_coupling_lies_meV": 45, "phonon_energy_below_which_half_of_the_resistivity_at_77K_lies_meV": 16}, "structure": {"cell": {"a": 3.338, "b": 4.76, "c": 10.132}, "sites": [["Y", "4i", 0, 0, 0.3331], ["Hf", "2a", 0, 0, 0], ["N", "2d", 0.5, 0, 0.5], ["N", "4j", 0.5, 0, 0.152]], "relaxed_in": "r²SCAN", "starting_structure": "a calculated one, made by putting other elements into a structure from the Materials Project or the Crystallography Open Database and relaxing it with the learned potential PET-OMat"}, "ground_state": {"method": "r²SCAN", "program": "dft", "energy_above_hull_meV_per_atom": 22, "magnetic_order": "none"}, "notes_on_the_results": {"notes": ["The values aren't for the structure given, but for the one to which it relaxes again in PBEsol without spin–orbit coupling, where its volume is 2.1% smaller.", "In μΩ cm, the resistivity is 1207 times the transport coupling, λ_tr, over the square of the plasma energy in eV, times 0.80 for how fully 300 K excites the phonons, and times 0.96 for the rest: the current favours the states that scatter least, and the bands change within kT of the Fermi level. The rise with temperature and the value at 77 K are by Ziman's formula, which at 77 K lay 10 to 80% above the full Boltzmann equation in our tests.", "The wire is a square one along b, the best of three directions at right angles, whose walls scatter every electron diffusely. Wires in other directions may differ: in our two tests on cubic metals, they gave up to 7% more in NiAl, and about twice as much in ReO₃.", "The mean free path isn't scaled to the converged plasma energy, and its convergence with the mesh for the Fermi surface wasn't checked. With an eighth of the points on the mesh for the Fermi surface, the resistivity comes out 1% lower, and the wire's differs by 1%. The full mesh's density of states is within 3% of the converged one. The phonons' own mesh wasn't refined. At q = (0, 0.5, 0.5) and q = (0.5, 0, 0.5) in the reciprocal axes of the cell that is given, where a distortion would double the primitive cell, the phonons are merely interpolated, so an instability there could be missed.", "The remaining notes are on the crystal's structure and ground state.", "Another structure of this formula, one from OQMD in space group P-3m1, lies 13 meV per atom below the crystal."]}, "run_times": {"this_property": ["PBEsol single point, 2 runs (6 atoms): 5 s (128 k-points) and 12 s (1,125 k-points) on 4 vCPUs (Intel Xeon).", "PBEsol relaxation (6 atoms, 480 k-points, 6 steps): 11 s on 4 vCPUs (Intel Xeon).", "PBEsol+SOC DFPT electron–phonon coupling with its ground state, Boltzmann resistivity and Eliashberg equations (6 atoms, 432 k-points, 16-point q-mesh, 8,192-point fine k- and q-mesh): 2.9 h on 60 vCPUs (Intel Xeon).", "Together these used 175 vCPU-hours."]}}